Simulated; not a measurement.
{"formula": "Hf3B4", "space_group": "Immm", "property": "surface energy and work function", "of": {"face": "(0 0 1)", "termination": "Hf, with B at 0.81 Å beneath it as cut"}, "method": {"name": "r²SCAN on a slab", "program": "dft", "known_error": "In our r²SCAN tests, work functions were 0.2 eV too low on average and up to 0.7 (37 faces of 16 crystals), and five elements' mean surface energies within 21% of measurement; compounds' are untested."}, "notes": ["The surface stress is rough: in our test on one face of a metal, it went from 0.8 to 1.9 N/m with the mesh and the thickness.", "The cut breaks 36.0 Hf–Hf (3.06 Å) and 18.0 Hf–B (2.76 Å) bonds per nm², for the two new faces together.", "The slab is bare and stoichiometric. A learned potential (PET-OMat) chose its cut and starting positions, from which r²SCAN relaxed it. A reconstruction may have been missed, and no other thickness was tried.", "The values leave out spin–orbit coupling."], "values": {"surface_energy_J_per_m2": 2.1, "work_function_eV": 3.86, "tensile_surface_stress_averaged_over_directions_N_per_m": 4.7, "outer_atoms_move_out_from_slab_middle_A": {"Hf": -0.07}}, "structure": {"cell": {"a": 3.18, "b": 3.493, "c": 14.617}, "sites": [["Hf", "2a", 0, 0, 0], ["Hf", "4j", 0.5, 0, 0.1834], ["B", "4i", 0, 0, 0.4373], ["B", "4j", 0.5, 0, 0.3721]], "relaxed_in": "r²SCAN", "starting_structure": "a calculated one, made by putting other elements into a structure from the Materials Project or the Crystallography Open Database and relaxing it with the learned potential PET-OMat", "slab": {"atoms": 14, "thickness_A": 14.6, "surface_cell": {"a": 3.18, "b": 3.49, "gamma": 90.0}}}, "ground_state": {"method": "r²SCAN", "program": "dft", "energy_above_hull_meV_per_atom": 9, "magnetic_order": "none"}, "run_times": {"this_property": ["The learned potential PET-OMat, first guess at the structure, which DFT may not use (7 atoms): 10 s on 4 vCPUs (AMD EPYC).", "The learned potential PET-OMat, screening and relaxations of candidate slabs, 3 runs (at most 112 atoms): from 30 s (1 face) to 76 s (13 faces) on 16 vCPUs (Intel Xeon), summing to 2.3 min.", "r²SCAN relaxation in a fixed cell (14 atoms, 132 k-points, cell with vacuum, 5 steps): 67 s on 4 vCPUs (Intel Xeon Platinum 8259CL).", "r²SCAN single point, 2 runs: 36 s (14 atoms, 272 k-points, cell with vacuum) and 55 s (7 atoms, 2,448 k-points) on 4 vCPUs (Intel Xeon 6975P-C).", "r²SCAN relaxation in a fixed cell, 4 runs (cell with vacuum): from 64 s (28 atoms, 55 k-points, 5 steps) to 2.9 min (56 atoms, 30 k-points, 6 steps) on 16 vCPUs (AMD EPYC), summing to 7.3 min.", "r²SCAN single point, 8 runs: from 24 s (7 atoms, 2,688 k-points) to 3.2 min (56 atoms, 64 k-points, cell with vacuum) on 16 vCPUs (AMD EPYC), summing to 9.3 min.", "Together these used 5.3 vCPU-hours.", "These runs were for 5 cuts of its faces together."]}}